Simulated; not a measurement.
{"material": "amorphous SiO₂/largely crystalline HfO₂ with an oxide layer of 75% Nb and 25% Sn", "family": "dipole layers between amorphous silica and largely crystalline hafnia", "design": {"dopant": "Nb", "codopant": "Sn", "share": 25}, "added_cations_1e14_per_cm2": {"Nb": 5.44, "Sn": 1.81}, "method": "Learned potentials made this structure. NEP89 quenched the two films, and PET-MAD relaxed them, and then, with every mass set to 25 u, melted the middle of the stack at 5000 K, held it at 3200 K for 4.5 ps, cooled it to 1400 K in 9 ps and then to 100 K, and relaxed it. r²SCAN at 500 eV (PAW, Γ point, dipole correction) then relaxed it for up to 12 steps, towards 0.12 eV/Å. Atoms tagged 0 stayed where the potentials put them, and those tagged 2 moved as one body. The undoped stacks' and crystalline oxides' values were calculated beforehand in the DFT code, with the same PAW files. A threshold shift is the vacuum step of a blank, which is the same stack with a layer of HfO₂, less this stack's.", "check_against_measurements": "This method missed its check: for six elements, differences between mean shifts were 0.32 V off, where 0.25 was allowed and predicting no change gives 0.44. That supports a large change's direction, and not its size. The other quantities are unchecked. No measured shift was compared for Nb. No measured shift was compared for Sn.", "limits": "There is no silicon channel, gate metal or fixed charge, and the layer was put at the interface by hand. The potentials have no explicit long-range electrostatics. PET-MAD's energies favour large dipoles more than r²SCAN's do, so it probably exaggerates differences between layers. The slab's free faces can set its gap. The melt's height is fixed by an assumed volume for each oxide, which the added thickness mostly repeats.", "note": "This is one small glass. Its step scatters from glass to glass by 0.6 to 1.2 V, depending on the layer, so only the mean of many is a prediction. A state's shares are as the DFT code divides it among the atoms, and another division would give other shares.", "zero_of_the_shifts": "The blank only adds HfO₂ to HfO₂, which should shift nothing, yet its vacuum step lies 0.26 ± 0.05 V from that of the stack with no layer, for an unknown cause. So the zero of these shifts is unsure by about that much, and those from the blank were mostly more negative than the measured ones. This layer's mean shift is negative from the blank and positive from the stack with no layer, so the calculation doesn't show which way it moves a threshold.", "threshold_shift_of_all_cells_V": {"mean": -0.261, "standard_error": 0.077, "cells": 123, "mean_from_the_stack_with_no_layer": 0.012}, "r2SCAN": {"vacuum_step_hafnia_less_silica_eV": -1.532, "slab_gap_eV": 3.099, "highest_filled_state_shares": {"O": 0.94, "Si": 0.0, "Hf": 0.05, "Sn": 0.0, "Nb": 0.01}, "lowest_empty_state_shares": {"O": 0.31, "Si": 0.0, "Hf": 0.02, "Sn": 0.01, "Nb": 0.66}, "threshold_shift_V": -0.395, "largest_force_left_eV_per_angstrom": 0.064, "dopants": {"Nb": {"effective_coordination_number": 4.81, "oxygen_bond_angstrom": 1.927, "share_of_its_oxygens_on_Si": 0.22, "share_of_its_oxygens_on_Hf": 0.48}, "Sn": {"effective_coordination_number": 4.96, "oxygen_bond_angstrom": 2.007, "share_of_its_oxygens_on_Si": 0.2, "share_of_its_oxygens_on_Hf": 0.6}}, "Si_O_Si_bridges": 44, "oxygens_on_one_Si": 8, "O_O_bonds": 0}, "structure_from_the_learned_potentials": {"cell_angstrom": [10.5, 10.5, 30.0], "elements": "O O O O Si O O Si Si Si O O Si O O O O Si Si O O O O O Si Si O Si O O O O O Si Si Si O Si Si Si Si O O O O O O Si O O O O O O O O O O Si Si Si O O Si O O Si O O O Si O O O O O Hf O O Hf O O O O Hf O O O O O O O Hf O Hf O Hf O O Hf O O Hf Hf Hf Hf O Hf Hf O O Hf O O Hf O O O O O O Hf Hf O Hf O O O O O Hf Hf Hf O O Hf O Hf O O Hf O O O O Sn Nb O O Nb O O O O O O Nb Nb Sn O O O O O O O O Nb O Nb O", "tags": "101101000001100010010001011001010111111110001101100101011110111010010001211112222122122111112211122211121112211212122121211121121212222212211222111111111111111111111111111", "positions_angstrom": [[0.058, 5.331, 10.93], [8.428, 9.501, 7.571], [1.167, 2.576, 9.844], [5.93, 9.72, 18.714], [6.46, 1.243, 6.095], [9.458, 4.112, 13.895], [7.334, 5.438, 5.812], [0.918, 10.482, 6.609], [5.293, 10.36, 8.339], [8.407, 6.592, 6.27], [3.147, 2.494, 6.178], [8.121, 6.019, 11.794], [6.69, 9.929, 10.662], [2.041, 4.934, 6.148], [6.105, 4.55, 8.061], [6.341, 0.931, 7.687], [5.319, 10.456, 9.941], [0.314, 2.493, 8.422], [7.405, 8.448, 8.267], [3.956, 1.149, 13.372], [0.814, 1.424, 7.331], [8.409, 8.034, 5.44], [5.873, 8.886, 7.878], [4.683, 5.398, 10.1], [0.693, 5.272, 7.016], [3.045, 8.424, 11.126], [6.162, 4.369, 12.475], [3.574, 0.929, 6.223], [9.287, 2.164, 8.815], [5.478, 3.023, 10.146], [3.861, 0.274, 7.699], [1.662, 10.43, 14.198], [2.281, 0.068, 5.711], [0.557, 9.124, 9.343], [10.476, 2.87, 14.109], [6.806, 5.839, 12.741], [4.438, 8.087, 10.304], [0.012, 6.19, 9.483], [9.159, 1.092, 10.052], [8.891, 5.014, 10.777], [2.64, 0.231, 12.968], [7.872, 6.982, 7.762], [10.147, 10.115, 5.66], [5.003, 0.852, 5.425], [2.956, 6.847, 11.644], [10.253, 7.768, 9.671], [0.218, 3.897, 7.68], [6.533, 3.201, 11.41], [1.935, 0.908, 11.681], [9.927, 5.966, 6.245], [1.153, 6.205, 8.243], [1.915, 9.028, 10.191], [7.592, 0.254, 5.434], [3.288, 9.365, 12.4], [3.555, 4.084, 8.188], [7.665, 0.683, 10.352], [0.913, 2.942, 15.424], [8.022, 3.63, 10.849], [0.876, 2.09, 11.405], [6.264, 4.364, 6.43], [4.503, 6.634, 11.076], [10.108, 10.323, 9.779], [9.042, 5.466, 9.205], [4.898, 4.13, 9.102], [9.812, 1.678, 11.408], [6.743, 2.852, 5.98], [3.355, 4.049, 6.563], [0.943, 2.938, 12.79], [0.94, 9.397, 7.813], [4.732, 4.597, 5.874], [8.635, 9.6, 5.962], [7.377, 8.652, 9.9], [4.528, 9.544, 22.76], [2.764, 6.555, 18.612], [0.625, 0.51, 20.03], [5.24, 5.858, 18.67], [9.604, 4.367, 19.397], [7.297, 0.798, 24.52], [1.999, 9.542, 22.554], [0.757, 2.544, 24.142], [7.296, 7.8, 24.531], [0.558, 4.268, 20.751], [7.296, 4.293, 24.526], [4.853, 4.298, 24.568], [4.499, 0.758, 19.14], [4.853, 7.792, 24.571], [4.532, 2.546, 22.755], [8.387, 7.833, 20.903], [8.686, 9.517, 18.961], [8.384, 4.404, 20.99], [3.027, 4.303, 20.79], [9.828, 9.462, 15.19], [6.002, 2.545, 24.148], [9.775, 9.544, 22.763], [1.557, 2.215, 17.149], [4.806, 8.068, 17.084], [6.901, 2.611, 20.527], [4.855, 0.797, 24.571], [7.248, 6.053, 22.571], [6.0, 9.544, 24.152], [0.632, 7.909, 20.484], [3.164, 7.674, 20.906], [9.415, 0.97, 18.965], [0.751, 6.045, 24.144], [1.897, 2.626, 20.402], [1.891, 9.539, 20.495], [10.292, 0.721, 16.98], [3.414, 7.794, 23.04], [5.996, 6.045, 24.152], [8.404, 2.74, 19.15], [0.356, 2.686, 18.738], [8.661, 7.796, 23.053], [2.256, 0.349, 16.762], [7.246, 9.546, 22.567], [6.839, 5.942, 20.438], [4.531, 6.047, 22.752], [10.109, 4.298, 24.573], [8.39, 0.786, 20.84], [2.05, 7.798, 24.518], [3.32, 9.525, 19.071], [9.777, 6.048, 22.759], [1.826, 6.004, 20.43], [7.133, 9.556, 20.397], [5.004, 0.823, 16.982], [3.417, 4.296, 23.036], [5.822, 0.826, 20.677], [7.604, 3.791, 16.422], [2.003, 2.547, 22.554], [5.892, 7.787, 20.445], [2.05, 4.292, 24.511], [1.334, 6.525, 16.961], [3.418, 0.795, 23.037], [8.664, 4.297, 23.051], [10.11, 0.796, 24.571], [9.779, 2.548, 22.759], [0.755, 9.542, 24.144], [6.796, 1.256, 15.027], [8.667, 0.796, 23.048], [2.05, 0.793, 24.508], [0.361, 5.948, 18.857], [9.622, 7.703, 19.171], [2.001, 6.051, 22.558], [10.108, 7.793, 24.575], [7.252, 2.55, 22.565], [7.884, 1.148, 17.33], [4.404, 7.766, 19.074], [3.947, 4.969, 17.418], [3.104, 0.856, 20.924], [9.48, 1.568, 14.405], [5.733, 0.552, 13.515], [2.988, 2.132, 18.73], [1.832, 7.955, 15.586], [5.876, 4.26, 20.726], [2.177, 4.259, 17.517], [6.442, 9.772, 12.258], [0.446, 8.313, 17.637], [5.694, 9.548, 16.521], [6.348, 2.418, 16.838], [8.575, 5.11, 15.301], [5.618, 6.809, 12.241], [8.314, 6.027, 18.978], [3.371, 6.019, 16.128], [7.492, 9.333, 16.116], [5.149, 9.642, 14.714], [10.077, 5.838, 16.266], [5.86, 2.45, 18.66], [4.878, 3.608, 16.448], [8.731, 0.392, 15.711], [6.434, 1.899, 12.341], [1.124, 9.603, 15.902], [7.204, 6.085, 14.297]]}, "structure_after_r2SCAN": {"cell_angstrom": [10.5, 10.5, 30.0], "elements": "O O O O Si O O Si Si Si O O Si O O O O Si Si O O O O O Si Si O Si O O O O O Si Si Si O Si Si Si Si O O O O O O Si O O O O O O O O O O Si Si Si O O Si O O Si O O O Si O O O O O Hf O O Hf O O O O Hf O O O O O O O Hf O Hf O Hf O O Hf O O Hf Hf Hf Hf O Hf Hf O O Hf O O Hf O O O O O O Hf Hf O Hf O O O O O Hf Hf Hf O O Hf O Hf O O Hf O O O O Sn Nb O O Nb O O O O O O Nb Nb Sn O O O O O O O O Nb O Nb O", "tags": "101101000001100010010001011001010111111110001101100101011110111010010001211112222122122111112211122211121112211212122121211121121212222212211222111111111111111111111111111", "positions_angstrom": [[0.058, 5.361, 10.93], [8.428, 9.501, 7.571], [1.204, 2.631, 9.793], [6.184, 10.089, 18.542], [6.46, 1.243, 6.095], [9.628, 4.359, 13.733], [7.334, 5.438, 5.812], [0.918, 10.482, 6.609], [5.293, 10.36, 8.339], [8.407, 6.592, 6.27], [3.147, 2.494, 6.178], [8.08, 6.084, 11.7], [6.73, 9.921, 10.649], [2.041, 4.934, 6.148], [6.105, 4.55, 8.061], [6.341, 0.931, 7.687], [5.354, 10.458, 9.942], [0.314, 2.493, 8.422], [7.405, 8.448, 8.267], [4.097, 1.268, 13.184], [0.814, 1.424, 7.331], [8.409, 8.034, 5.44], [5.873, 8.886, 7.878], [4.666, 5.395, 10.107], [0.693, 5.272, 7.016], [3.08, 8.462, 11.122], [6.232, 4.376, 12.483], [3.574, 0.929, 6.223], [9.287, 2.164, 8.815], [5.498, 3.039, 10.15], [3.861, 0.274, 7.699], [1.816, 10.708, 14.14], [2.281, 0.068, 5.711], [0.604, 9.152, 9.355], [10.625, 3.105, 13.973], [6.815, 5.878, 12.706], [4.47, 8.089, 10.314], [0.046, 6.222, 9.49], [9.202, 1.106, 10.064], [8.9, 5.068, 10.738], [2.763, 0.352, 12.864], [7.872, 6.982, 7.762], [10.147, 10.115, 5.66], [5.003, 0.852, 5.425], [2.932, 6.889, 11.628], [10.318, 7.796, 9.714], [0.218, 3.897, 7.68], [6.589, 3.25, 11.373], [2.015, 0.978, 11.584], [9.927, 5.966, 6.245], [1.153, 6.205, 8.243], [1.983, 9.085, 10.165], [7.592, 0.254, 5.434], [3.331, 9.42, 12.384], [3.555, 4.084, 8.188], [7.722, 0.654, 10.341], [1.058, 3.22, 15.285], [8.064, 3.672, 10.8], [0.943, 2.15, 11.342], [6.264, 4.364, 6.43], [4.477, 6.631, 11.08], [10.17, 10.353, 9.802], [9.08, 5.519, 9.172], [4.898, 4.13, 9.102], [9.878, 1.731, 11.396], [6.743, 2.852, 5.98], [3.355, 4.049, 6.563], [1.08, 3.08, 12.657], [0.94, 9.397, 7.813], [4.732, 4.597, 5.874], [8.635, 9.6, 5.962], [7.393, 8.631, 9.898], [4.696, 9.834, 22.571], [2.946, 6.822, 18.441], [0.825, 0.773, 19.817], [5.42, 6.087, 18.553], [9.781, 4.647, 19.197], [7.465, 1.087, 24.331], [2.167, 9.832, 22.365], [0.925, 2.834, 23.954], [7.465, 8.09, 24.343], [0.731, 4.553, 20.562], [7.465, 4.582, 24.337], [5.022, 4.588, 24.38], [4.695, 1.059, 18.982], [5.022, 8.082, 24.382], [4.7, 2.836, 22.566], [8.577, 8.11, 20.717], [8.899, 9.79, 18.789], [8.569, 4.701, 20.789], [3.206, 4.594, 20.605], [10.046, 9.706, 15.07], [6.17, 2.834, 23.96], [9.944, 9.833, 22.574], [1.752, 2.495, 16.985], [5.138, 8.28, 17.024], [7.089, 2.889, 20.336], [5.023, 1.086, 24.382], [7.416, 6.342, 22.382], [6.169, 9.834, 23.963], [0.827, 8.19, 20.295], [3.351, 7.942, 20.723], [9.61, 1.249, 18.781], [0.92, 6.334, 23.956], [2.084, 2.926, 20.217], [2.088, 9.825, 20.304], [10.493, 0.974, 16.829], [3.582, 8.084, 22.851], [6.164, 6.335, 23.963], [8.601, 3.018, 18.955], [0.557, 2.971, 18.561], [8.829, 8.086, 22.864], [2.464, 0.627, 16.671], [7.415, 9.836, 22.378], [7.021, 6.21, 20.247], [4.699, 6.336, 22.563], [10.277, 4.588, 24.384], [8.581, 1.076, 20.653], [2.218, 8.087, 24.329], [3.559, 9.787, 18.909], [9.945, 6.338, 22.57], [1.988, 6.279, 20.25], [7.338, 9.847, 20.215], [5.173, 1.096, 16.834], [3.585, 4.585, 22.848], [6.004, 1.116, 20.537], [7.844, 3.986, 16.284], [2.172, 2.837, 22.365], [6.092, 8.086, 20.24], [2.218, 4.581, 24.322], [1.547, 6.781, 16.774], [3.587, 1.084, 22.848], [8.833, 4.586, 22.863], [10.278, 1.086, 24.383], [9.948, 2.838, 22.57], [0.924, 9.832, 23.955], [6.933, 1.427, 14.906], [8.835, 1.085, 22.86], [2.218, 1.082, 24.319], [0.548, 6.222, 18.668], [9.808, 7.975, 18.996], [2.169, 6.341, 22.369], [10.276, 8.082, 24.387], [7.42, 2.84, 22.376], [8.07, 1.368, 17.172], [4.57, 7.988, 18.94], [4.166, 5.213, 17.25], [3.28, 1.14, 20.733], [9.628, 1.816, 14.276], [5.84, 0.626, 13.436], [3.196, 2.458, 18.56], [2.092, 8.238, 15.47], [6.069, 4.532, 20.578], [2.364, 4.556, 17.32], [6.502, 9.771, 12.25], [0.664, 8.584, 17.487], [5.941, 9.807, 16.45], [6.527, 2.636, 16.65], [8.765, 5.334, 15.164], [5.565, 6.787, 12.266], [8.496, 6.311, 18.777], [3.636, 6.295, 15.978], [7.696, 9.538, 15.909], [5.198, 9.839, 14.707], [10.271, 6.129, 16.075], [6.05, 2.725, 18.49], [5.1, 3.867, 16.26], [8.924, 0.61, 15.561], [6.589, 1.917, 12.256], [1.331, 9.861, 15.839], [7.285, 6.194, 14.227]]}, "run_times": ["melt and quench of 2 cells with the learned potential PET-MAD, 64 runs (171 atoms): 3,361 to 6,929 s each on 4 vCPUs (AMD EPYC, Intel Xeon).", "r²SCAN relaxation, 128 runs (171 atoms): 155 to 892 s each on 16 vCPUs (AMD EPYC, Intel Xeon).", "HSE06 single point, 4 runs (171 atoms): 633 to 824 s each on 16 vCPUs (AMD EPYC, Intel Xeon)."]}